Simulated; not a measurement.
{"material": "amorphous Ge₃₂P₁₂S₃₈Te₁₈", "nominal_atomic_percent": {"Ge": 32.0, "P": 12.0, "S": 38.0, "Te": 18.0}, "how_its_cells_were_made": "A learned potential (a NEP) cooled 6 melts of about 100 atoms (starting temperature 1200 K) at 0.7 K/ps, under 0.3 GPa, and another, PET-MAD, annealed them. VASP, in r²SCAN+rVV10 without spin, then relaxed each glass's atoms and volume at 0 K. The melts were cooled under a load, which was chosen to bring six trial glasses near their measured densities. So fast a quench leaves more disorder than a real glass has, and the composition may really crystallise or unmix.", "cell": "Number 2 of 6. One cell's values scatter about the glass's.", "atoms_in_the_cell": {"Ge": 32, "P": 12, "S": 38, "Te": 18}, "structure": {"method": "A learned potential's quench, last relaxed in r²SCAN+rVV10 by our DFT code.", "cubic_cell_side_angstrom": 13.954, "positions_angstrom": {"Ge": [[7.19, 2.12, 3.39], [12.07, 5.98, 10.93], [7.55, 4.36, 11.16], [8.63, 5.01, 5.98], [12.48, 12.84, 5.64], [4.7, 13.28, 10.18], [13.9, 3.57, 3.15], [4.94, 2.87, 12.55], [5.58, 12.25, 6.55], [2.22, 3.83, 5.8], [8.83, 13.02, 7.76], [7.84, 8.98, 5.28], [10.38, 8.33, 5.55], [2.08, 2.62, 11.07], [11.91, 9.64, 2.47], [9.27, 12.0, 11.44], [1.18, 7.84, 3.84], [6.05, 11.04, 13.04], [1.12, 9.96, 0.51], [11.33, 1.15, 2.59], [2.56, 8.24, 9.01], [4.21, 1.0, 4.55], [13.34, 9.16, 8.94], [7.34, 7.26, 0.52], [13.66, 13.34, 13.82], [5.69, 8.84, 8.11], [12.09, 5.97, 7.51], [12.23, 2.48, 13.24], [12.16, 13.17, 8.96], [5.44, 0.2, 1.38], [4.05, 8.64, 1.74], [10.72, 1.84, 6.13]], "P": [[5.57, 1.68, 10.66], [7.74, 2.01, 10.84], [1.84, 4.06, 1.77], [4.98, 3.12, 8.95], [5.66, 9.63, 10.35], [13.82, 8.26, 11.13], [8.37, 1.85, 13.03], [12.88, 11.9, 2.81], [12.83, 4.64, 0.25], [3.35, 4.32, 10.0], [6.37, 2.01, 0.18], [2.57, 5.84, 2.95]], "S": [[2.9, 2.55, 13.2], [3.73, 4.93, 4.49], [9.03, 1.23, 7.68], [5.22, 13.89, 7.96], [5.93, 2.24, 5.22], [0.89, 8.31, 7.52], [10.83, 11.96, 7.53], [6.54, 4.44, 8.88], [12.21, 9.35, 4.8], [4.54, 12.58, 0.2], [9.02, 3.81, 13.12], [4.17, 7.16, 7.95], [13.92, 8.42, 1.73], [13.39, 1.5, 3.7], [12.2, 4.76, 2.26], [6.42, 3.45, 1.64], [1.62, 7.17, 10.81], [0.93, 5.24, 0.25], [10.62, 13.89, 4.59], [10.79, 5.99, 5.47], [3.05, 9.14, 13.77], [5.42, 7.83, 11.31], [3.7, 1.22, 2.4], [7.86, 12.56, 13.08], [11.71, 12.95, 1.38], [7.77, 12.13, 6.01], [0.22, 4.62, 5.11], [4.14, 6.34, 1.66], [7.96, 11.97, 9.57], [7.6, 7.98, 7.38], [0.14, 1.57, 0.29], [11.74, 6.13, 13.31], [3.04, 9.2, 3.61], [4.76, 10.19, 6.55], [5.67, 4.95, 12.33], [7.27, 0.0, 2.68], [2.41, 1.59, 5.71], [4.41, 12.75, 4.69]], "Te": [[10.53, 4.22, 8.87], [0.15, 10.68, 12.16], [0.21, 11.58, 8.66], [9.35, 3.31, 3.9], [13.46, 3.27, 10.9], [11.04, 13.94, 11.2], [1.6, 4.57, 8.19], [3.34, 10.51, 10.11], [10.91, 8.45, 8.3], [10.63, 9.9, 12.2], [9.18, 6.34, 10.37], [6.44, 9.63, 1.64], [13.12, 1.07, 7.5], [9.42, 7.14, 2.22], [8.11, 8.56, 12.16], [2.09, 0.21, 10.17], [1.28, 12.17, 1.98], [7.4, 6.57, 4.03]]}}, "density": {"method": "The volume that VASP's r²SCAN+rVV10 gave after the learned potential's quench.", "known_error": "It was about 4% under the measured density in 32 chalcogenide glasses and films.", "g_per_cm3": 3.8}, "thermal_conductivity": {"method": "Calculated by the harmonic theory of Allen and Feldman, in r²SCAN+rVV10 without spin, by our plane-wave PAW DFT code. That relaxed the cell's atoms again at its volume, to 0.003 eV/Å, and found its force constants by perturbation theory, at 300 eV and Γ. They were interpolated to 4×4×4 wavevectors, with the long-ranged forces of the Born charges. A mode's diffusivity sums its couplings to the others by the heat flux, and we gave that sum's delta function a Gaussian's standard deviation of 0.51 meV, which is four spacings of the lower half of the modes. The modes have Bose–Einstein statistics, and the structure is frozen at every temperature. Anharmonicity, the long free paths of sound waves, any electrons' heat and a film's interfaces are left out.", "known_error": "It usually reads low, and it failed its check on changes. For about 35 chalcogenide glasses and films at room temperature, it gave a median of about 0.75 of the measured value, and 0.6 to 1.15 for eight in ten. Most bulk selenides read about 0.7, as did Ge₂Sb₂Te₅, the best-measured film, while one laboratory's films and two Te-rich glasses mostly read high. It followed the changes among bulk Ge–Ga–Se glasses, but among like tellurides it did worse than assuming none. Other temperatures are unchecked, and many such glasses soften or crystallise below 600 K.", "at_300_k_w_per_m_k": 0.176, "along_x_y_and_z_at_300_k_w_per_m_k": [0.169, 0.167, 0.192], "by_temperature_w_per_m_k": {"100 K": 0.153, "150 K": 0.166, "200 K": 0.171, "250 K": 0.174, "300 K": 0.176, "400 K": 0.178, "500 K": 0.179, "600 K": 0.179}}, "dielectric_response": {"method": "Perturbation theory in r²SCAN+rVV10 by our DFT code, on one shifted k-point, with the ions' part from the harmonic modes at Γ. One soft mode can dominate that part in a cell.", "known_error": "These weren't checked against measurements, and defect levels in a quenched cell's gap can inflate them. In 99 chalcogenide cells the electronic constant was a median 6% above that of a method in VASP, and the static one 9%. In this cell, the program warned that the k-points may be too few for this response.", "electronic_dielectric_constant": 9.32, "static_dielectric_constant": 16.3, "mean_born_charges_e": {"Ge": 2.44, "P": 0.49, "S": -1.78, "Te": -0.9}}, "run_times": ["r²SCAN+rVV10 relaxation, perturbation theory with a field and Allen–Feldman sums in our DFT code (100 atoms): 634 s on 16 vCPUs (AMD EPYC)."]}